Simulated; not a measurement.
{"formula": "HfPt", "space_group": "Pm-3m", "property": "orbital make-up of the electronic states", "method": {"name": "r²SCAN, with Löwdin's projections of the states", "program": "our DFT code", "known_error": "In our tests on 61 crystals, our DFT code and VASP agreed within 0.05 eV on a centre and 1 point on a share nine times in ten, but another choice of orbitals often changes a share by 10 to 60% of itself, and typically moves a centre by 0.1 eV, or by 0.3 for an early metal's d and 0.7 for a metal's p."}, "notes": ["Our DFT code projects the states on free atoms' orbitals, made orthogonal by Löwdin's method, and our own script averages over energy, so counts and shares are approximate.", "A shell's centre is the mean energy of the middle 80% of its filled states, over all its element's atoms, and its marks are the means around their 10% and 90% points. Its count includes its share of the bonds, so a formally empty shell has one too.", "Energies are from the Fermi level, and states are counted down to −12 eV, or −17 for Hf 5d. A shell may have gaps between its marks, so its centre is a mean and needn't be a level. Weight in a distant band can pull a mark far out, and the centre too.", "Densities of states are of both spins, and are converged to about 5%, except beside narrow peaks and in dips. Those at the Fermi level are averaged over about 0.1 eV, so beside a steep edge they take in its tail.", "The rest of the states lies in shells that aren't named, such as most elements' outer s, or in no orbital, as between the atoms. Most metals' empty p shells aren't projected on, so their neighbours' counts and shares take in part of that weight.", "These states are calculated without spin–orbit coupling, which would split Hf 5d and Pt 5d.", "The remaining notes are on the crystal's structure and ground state.", "A real form can lie above another if it is made at high pressure or temperature. DFT can also misrank two forms, as r²SCAN puts rutile above anatase, and hcp Co above bcc."], "structure": {"cell": {"a": 3.315}, "sites": [["Hf", "1a", 0, 0, 0], ["Pt", "1b", 0.5, 0.5, 0.5]], "relaxed_in": "r²SCAN", "starting_structure": "a calculated one from the Materials Project"}, "values": {"filled_shells": {"Hf 5d": {"electrons_per_atom": 2.9, "centre_eV": -3.39, "lower_mark_eV": -6.0, "upper_mark_eV": -0.4}, "Pt 5d": {"electrons_per_atom": 8.9, "centre_eV": -4.2, "lower_mark_eV": -5.6, "upper_mark_eV": -2.2}}, "states_at_the_fermi_level_per_eV_per_atom": 0.71, "mean_states_per_eV_per_atom_in_ranges_from_the_fermi_level": {"−1.5 to 0 eV": 0.62, "−0.3 to 0 eV": 0.72, "0 to 0.3 eV": 0.76, "0 to 1.5 eV": 1.03}, "shares_at_the_fermi_level_percent": {"Hf 5d": 62, "Pt 5d": 22, "the rest": 16}, "states_at_the_fermi_level_per_eV_per_atom_of_its_element": {"Hf 5d": 0.88, "Pt 5d": 0.31}}, "ground_state": {"method": "r²SCAN", "program": "our DFT code", "energy_above_hull_meV_per_atom": 212, "magnetic_order": "none"}, "notes_on_the_results": {"notes": ["Within 1.5 eV of the Fermi level the density of states, per eV and atom and averaged over about 0.1 eV, is highest (1.39) at +1.15 eV. Within 1.5 eV of the Fermi level it is lowest (0.48) at −1.15 eV.", "The remaining notes are on the crystal's structure and ground state.", "The crystal lies 212 meV per atom above another structure of this formula, one from the Materials Project in space group Cmcm."]}, "run_times": {"this_property": ["Our DFT code, r²SCAN single point with density of states (2 atoms, 11×11×11 k-mesh, 20×20×20 k-mesh for the density of states): 6 s on 4 vCPUs (AMD EPYC)."]}}